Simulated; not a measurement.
{"title": "On MgCl₂(10-14), Hacac hands one acac to one Mg atom, and leaves with one of the surface's halogen atoms", "sort": "barrier of a ligand exchange", "process": "A model of a step in thermal atomic layer etching. Materials and reagents are varied systematically, so this pair needn't be a known or workable etch.", "equation": "Cl* + Hacac → acac* + HCl", "notation": "A star marks what is bound to the surface. Each gas is the one written molecule, though some would condense or form dimers, as those of Al and Ga do strongly. acac is acetylacetonate.", "surface": "MgCl₂(10-14). The reacting atom is one of the top Mg atoms, chosen for its low coordination. It starts with 5 Cl as neighbours, of which no Cl is terminal. Only paths that hand the ligand to that atom were searched.", "series": [{"series": "On chlorides, heavier halides and chlorinated surfaces, Hacac hands one acac to a metal atom, and leaves with one of the surface's halogen atoms", "what_changes": "the surface", "here": "MgCl₂(10-14)"}, {"series": "On the (10-14) face of a dichloride of the CdCl₂ type, Hacac hands one acac to a metal atom, and leaves with one of the surface's halogen atoms", "what_changes": "the compound", "here": "MgCl₂"}, {"series": "On MgCl₂(10-14), HL hands one L to one Mg atom, and leaves with one of the surface's halogen atoms", "what_changes": "the ligand L", "here": "acac"}], "method": {"slab": "The slab was cut from the crystal, at r²SCAN+rVV10's lattice, as a stoichiometric and nonpolar one whose ending the learned potential PET-MAD chose. Both its sides were relaxed in r²SCAN+rVV10 before its lowest atoms were held. For this record DFT relaxed all but the 18 held atoms of the slab's 72 (Mg₂₄Cl₄₈), in a periodic cell of 13.03 by 13.03 Å at 113° (1.56 nm²) that is 27.5 Å high.", "dft": "Plane-wave PAW DFT, with a cutoff of 540 eV (around which the plane waves fade out), the Γ point alone, Gaussian smearing of 0.02 eV and a dipole correction. Each gas is one molecule in a box, at the same cutoff. Structures were converged on r²SCAN+rVV10's own forces, to 0.03 eV/Å unless a doubt says otherwise, by our optimiser, in which a learned potential only chooses the next point. Each energy is then a single point with a search for lower electronic states, magnetic ones included. The values in HSE06-D3(BJ), rev-vdW-DF2, RPBE and ωB97M-V are such single points on r²SCAN+rVV10's structures, and not those methods' own minima or saddles. RPBE has no dispersion term, so can put a state that dispersion binds, as it does a large adsorbed molecule, far too high.", "search": "Paths were searched with the potential PET-MAD (PET-MAD-S 1.6, learned from r²SCAN without spin), with D3(BJ) added. From 32 choices of reacting atoms it relaxed 224 poses with the bonds half made, tried to climb from 36 of them to saddles, and drove the bonds from 20 other starts, and found 8 paths, repeats included. The choices were of these sorts: H goes to a bridging Cl of the same Mg atom; H goes to a bridging Cl that isn't bonded to that Mg atom. 2 of the lowest paths were then tried in the DFT run that gave the path that was first chosen. Each saddle has a negative curvature in DFT, and was followed down on both sides. A lower path, or another reaction altogether, may exist. Any barrier between the gas and the path's start wasn't searched for in DFT. Where a path's products lie above its saddle, it was ranked mostly by their energy in the potential. The potential also searched for deeper bound states, from about 30 starts in which the ligand had already passed. By the potential, none was deep enough for its rise to the products to exceed the path's largest.", "zero_point_terms": "They are harmonic, from the vibrations of 10 atoms at and around the reacting bonds, with all the others held. None is given for a value whose free molecule isn't wholly among those atoms.", "warnings": "The optimiser's points go through the program's interface for dynamics, which can warn of a trajectory's energy whenever the search jumps to an unrelated structure. A real change of electronic state at a given structure shows against its single point, and is then listed as a doubt."}, "known_errors": ["This sort missed our check against the temperatures at which chlorosilanes begin to exchange Cl for F on fluoride powders, which tests only an order. Over 14 cases, the path's highest point over the free reagent in r²SCAN+rVV10 put 16 of 22 like pairs (73%) in the measured order, where the mark was 75% and chance gives 50%. No other reagent or sort of surface was tested. Si(CH₃)₄, which doesn't react, lay above SiCl₄ on 5 of the 5 fluorides that have both values, where the mark was 5 of 6. No single step's measured barrier was found.", "A search with twice the effort and another seed led DFT to a highest saddle or a product over 0.1 eV lower in 8 of 28 repeated cases (by up to 1.19 eV), and to another sort of outcome in 3. On bare oxides alone, it found a lower one in 4 of 7. A finer k-mesh changed 14 cases' energies by 0.003 eV on average (0.4% of their mean size), and by at most 0.01.", "Molecules and crystals passed our check of the changes between like cases, against measured or tabulated enthalpies, which include the vibrations that these energies lack. r²SCAN+rVV10's mean errors, with their shares of the enthalpies' mean size, were 0.17 eV (5%) for 19 sublimations of halides, 0.10 eV (9%) for 13 gaseous dimers and adducts, 0.31 eV (33%) for 9 gas reactions that each exchange two to four F for Cl (half of it from InF₃ alone) and 0.33 eV (35%) for 4 reactions that form gaseous acetylacetonates. In the first two groups its values mostly lie above the enthalpies. On r²SCAN+rVV10's structures the four shares were 4, 8, 50 and 52% in HSE06-D3(BJ); 11, 10, 39 and 46% in rev-vdW-DF2; 43, 42, 41 and 53% in RPBE; 4, 5, 35 and 24% in ωB97M-V.", "Energies are electronic ones, extrapolated to no smearing, with no zero-point, thermal or entropy terms and no spin–orbit coupling. They hold for this slab and coverage, and the slab's size wasn't varied for this case."], "doubts": ["Some of these results are doubtful; see the notes after them."], "reacting_bonds": {"site_and_mechanism": "H goes to a bridging Cl of the same Mg atom", "bonds_to_form": ["O80–Mg24", "H73–Cl66"], "bonds_to_break": ["H73–O80"], "bonds_free_to_break_or_stay": ["Cl66–Mg24"]}, "outcome": "One saddle was found on the path. The step's largest rise is from the path's start to the products apart. ", "values": [{"quantity": "barrier", "definition": "The energy of the saddle less that of the path's start.", "eV": {"r²SCAN+rVV10": 1.11, "HSE06-D3(BJ)": 1.12, "rev-vdW-DF2": 1.09, "RPBE": 1.06, "ωB97M-V": 1.11}, "agreement": "The slab's 4 methods with dispersion span 0.03 eV, or 3% of r²SCAN+rVV10's value.", "zero_point_term_to_add_eV": {"r²SCAN+rVV10": -0.12}}, {"quantity": "saddle's energy from the gas", "definition": "The energy of the saddle less that of the reactants apart. It's negative where the saddle lies below the gas's level.", "eV": {"r²SCAN+rVV10": -0.2, "HSE06-D3(BJ)": -0.12, "rev-vdW-DF2": -0.05, "RPBE": 0.76, "ωB97M-V": -0.26}, "agreement": "The slab's 4 methods with dispersion agree on the sign, and span 0.21 eV, or 105% of r²SCAN+rVV10's value. RPBE, without dispersion, has the opposite sign to r²SCAN+rVV10."}, {"quantity": "reverse barrier, with further reactions", "definition": "The energy of the saddle less that of intermediate 1. It isn't that of the equation as written, since other bonds have changed too (in intermediate 1, H73–C77 formed).", "eV": {"r²SCAN+rVV10": 0.83, "HSE06-D3(BJ)": 0.85, "rev-vdW-DF2": 0.8, "RPBE": 0.96, "ωB97M-V": 0.94}, "agreement": "The slab's 4 methods with dispersion span 0.14 eV, or 17% of r²SCAN+rVV10's value.", "zero_point_term_to_add_eV": {"r²SCAN+rVV10": -0.13}}, {"quantity": "largest rise", "definition": "Each method's own largest rise from one state to a later one, between the reactants and the products, among the states that it calculated. In r²SCAN+rVV10 it's from the path's start to the products apart.", "eV": {"r²SCAN+rVV10": 1.18, "HSE06-D3(BJ)": 1.16, "rev-vdW-DF2": 1.09, "RPBE": 1.1, "ωB97M-V": 1.14}, "agreement": "The slab's 4 methods with dispersion span 0.09 eV, or 8% of r²SCAN+rVV10's value.", "zero_point_term_to_add_eV": {"r²SCAN+rVV10": -0.16}}, {"quantity": "adsorption energy", "definition": "The energy of the path's start less that of the reactants apart. It's negative where the gas binds, before it reacts. Only places near the reacting sites were searched.", "eV": {"r²SCAN+rVV10": -1.31, "HSE06-D3(BJ)": -1.24, "rev-vdW-DF2": -1.14, "RPBE": -0.29, "ωB97M-V": -1.37}, "agreement": "The slab's 4 methods with dispersion agree on the sign, and span 0.23 eV, or 18% of r²SCAN+rVV10's value. RPBE, without dispersion, has the same sign as r²SCAN+rVV10."}, {"quantity": "reaction energy", "definition": "The energy of the products apart less that of the reactants apart. It's negative where the step releases energy. The surface after was relaxed from this path's end, and may not be in its lowest form.", "eV": {"r²SCAN+rVV10": -0.13, "HSE06-D3(BJ)": -0.08, "rev-vdW-DF2": -0.09, "RPBE": 0.37, "ωB97M-V": -0.23}, "agreement": "The slab's 4 methods with dispersion agree on the sign, and span 0.15 eV, or 115% of r²SCAN+rVV10's value. RPBE, without dispersion, has the opposite sign to r²SCAN+rVV10."}, {"quantity": "reaction energy before anything leaves", "definition": "The energy of the path's end less that of the reactants apart.", "eV": {"r²SCAN+rVV10": -0.26, "HSE06-D3(BJ)": -0.18, "rev-vdW-DF2": -0.12, "RPBE": 0.81, "ωB97M-V": -0.28}, "agreement": "The slab's 4 methods with dispersion agree on the sign, and span 0.16 eV, or 62% of r²SCAN+rVV10's value. RPBE, without dispersion, has the opposite sign to r²SCAN+rVV10."}, {"quantity": "desorption energy of what leaves", "definition": "The energy of the products apart less that of the path's end. It includes the surface's relaxation afterwards, and no barrier to it was searched for.", "eV": {"r²SCAN+rVV10": 0.13, "HSE06-D3(BJ)": 0.1, "rev-vdW-DF2": 0.03, "RPBE": -0.44, "ωB97M-V": 0.04}, "agreement": "The slab's 4 methods with dispersion agree on the sign, and span 0.10 eV, or 77% of r²SCAN+rVV10's value. RPBE, without dispersion, has the opposite sign to r²SCAN+rVV10.", "zero_point_term_to_add_eV": {"r²SCAN+rVV10": -0.06}}], "rate_constants": {"about": "log₁₀ of rates in s⁻¹ over one saddle at one site, by harmonic transition-state theory. Each takes its method's energies, and r²SCAN+rVV10's quantum vibrations of the atoms that the zero-point terms cover, with those under 50 cm⁻¹ raised to that. The spread is that of the methods with dispersion. It isn't the whole error, since tunnelling, other paths, anharmonic motion and the other atoms' entropy are left out. None is given where a barrier is too low for the theory, or from a molecule that the method binds by under 3kT. They haven't been checked against measurements, and aren't rates of growth or etching.", "tables": [{"of": "From the path's start over the saddle. The molecule can desorb instead, so this doesn't rank gases by how readily they react.", "rates": [{"celsius": 150, "log10_per_second": {"r²SCAN+rVV10": 1.5, "HSE06-D3(BJ)": 1.3, "rev-vdW-DF2": 1.7, "RPBE": 2.1, "ωB97M-V": 1.4}, "spread_in_decades": 0.4}, {"celsius": 250, "log10_per_second": {"r²SCAN+rVV10": 3.8, "HSE06-D3(BJ)": 3.7, "rev-vdW-DF2": 4.1, "RPBE": 4.3, "ωB97M-V": 3.8}, "spread_in_decades": 0.4}, {"celsius": 350, "log10_per_second": {"r²SCAN+rVV10": 5.5, "HSE06-D3(BJ)": 5.4, "rev-vdW-DF2": 5.6, "RPBE": 5.9, "ωB97M-V": 5.4}, "spread_in_decades": 0.2}]}]}, "notes": ["Where two minima follow each other on the path, the saddle between them wasn't located. They can differ in conformation or in bonding.", "No saddle was located between intermediate 1 and the path's end. But a chain of 25 DFT points joins them, in steps of at most 0.45 Å for an atom and 0.15 Å for a bond, and in r²SCAN+rVV10 its top lies at -0.20 eV, against -0.20 eV for the saddle."], "states": {"about": "All of these are r²SCAN+rVV10's, unless a key names another method. An atom's number is its place in the cell, and a bonded neighbour is any atom within about 1.3 times the sum of the covalent radii, which at a saddle can be a mere contact. Energies count from the surface before the step, with any arriving gas far away. An imaginary wavenumber is from DFT's curvature along a direction that the optimiser's model gave, so its size is a lower limit. Stiff vibrations are the harmonic ones above 1300 cm⁻¹, of the atoms around the reacting bonds alone. A slab's gap and edges are those of the whole thin slab at its k-points, surface states and underside included, so they aren't the material's own. Where a molecule has no bound empty level, its LUMO is a state of its box. The dipole is the whole cell's, and is positive where its positive end is on top.", "in_order": [{"state": "the surface before the step", "is": "a minimum", "lengths_Å": {"Cl66–Mg24": 2.39}, "bonded_neighbours_Å": {"Mg24": "Cl66 2.39, Cl61 2.39, Cl48 2.44, Cl58 2.56, Cl59 2.56", "Cl66": "Mg24 2.39, Mg23 2.39"}, "bader_charges_e": {"Mg24": 1.74, "Cl66": -0.86}, "gap_eV": {"r²SCAN+rVV10": 6.11, "HSE06-D3(BJ)": 6.69}, "band_edges_from_the_vacuum_eV": {"r²SCAN+rVV10": {"highest_filled": -7.84, "lowest_empty": -1.73}, "HSE06-D3(BJ)": {"highest_filled": -8.43, "lowest_empty": -1.74}}, "dipole_e_Å": 0.01}, {"state": "the arriving gas", "is": "a molecule of C₅H₈O₂", "lengths_Å": {"H73–O80": 1.03}, "stiff_vibrations_per_cm": [1368, 1594, 2594], "bonded_neighbours_Å": {"H73": "O80 1.03", "O80": "H73 1.03, C78 1.31"}, "bader_charges_e": {"H73": 0.64, "O80": -1.2}, "homo_lumo_gap_eV": {"r²SCAN+rVV10": 4.08, "HSE06-D3(BJ)": 4.96}}, {"state": "the path's start", "is": "a minimum", "energy_eV": -1.31, "lengths_Å": {"O80–Mg24": 2.31, "H73–Cl66": 2.56, "H73–O80": 1.01, "Cl66–Mg24": 2.4}, "stiff_vibrations_per_cm": [1320, 1518, 2910], "bonded_neighbours_Å": {"Mg24": "O80 2.31, Cl66 2.40, Cl61 2.42, Cl48 2.52, Cl59 2.57, Cl58 2.58", "Cl66": "Mg24 2.40, Mg23 2.42", "H73": "O80 1.01", "O80": "H73 1.01, C78 1.34, Mg24 2.31"}, "bader_charges_e": {"Mg24": 1.75, "Cl66": -0.84, "H73": 0.65, "O80": -1.25, "sum over the atoms from the gas": -0.01}, "gap_eV": {"r²SCAN+rVV10": 3.84, "HSE06-D3(BJ)": 4.73}, "dipole_e_Å": 0.89, "other_bonds_since_the_reactants": "Mg23–O74 formed"}, {"state": "the saddle", "is": "a saddle", "energy_eV": -0.2, "lengths_Å": {"O80–Mg24": 1.92, "H73–Cl66": 1.3, "H73–O80": 2.24, "Cl66–Mg24": 2.86}, "angles_deg": {"H73–O80–Mg24": 86, "Cl66–Mg24–O80": 78, "O80–H73–Cl66": 119, "Mg24–Cl66–H73": 77}, "imaginary_wavenumber_per_cm": 121, "stiff_vibrations_per_cm": [1542, 2796], "bonded_neighbours_Å": {"Mg24": "O80 1.92, Cl61 2.44, Cl59 2.47, Cl58 2.54, Cl48 2.57, Cl66 2.86", "Cl66": "H73 1.30, Mg23 2.82, Mg24 2.86", "H73": "Cl66 1.30", "O80": "C78 1.27, Mg24 1.92"}, "bader_charges_e": {"Mg24": 1.75, "Cl66": -0.38, "H73": 0.36, "O80": -1.35}, "gap_eV": {"r²SCAN+rVV10": 3.81, "HSE06-D3(BJ)": 4.62}, "dipole_e_Å": 0.58, "other_bonds_since_the_reactants": "Mg23–O74 formed"}, {"state": "intermediate 1", "is": "a minimum", "energy_eV": -1.03, "lengths_Å": {"O80–Mg24": 2.08, "H73–Cl66": 2.43, "H73–O80": 2.56, "Cl66–Mg24": 2.43}, "stiff_vibrations_per_cm": [1742, 2902], "bonded_neighbours_Å": {"Mg24": "O80 2.08, Cl66 2.43, Cl61 2.44, Cl48 2.52, Cl58 2.56, Cl59 2.60", "Cl66": "Mg24 2.43, Mg23 2.43", "H73": "C77 1.10", "O80": "C78 1.21, Mg24 2.08"}, "bader_charges_e": {"Mg24": 1.75, "Cl66": -0.84, "H73": 0.14, "O80": -1.25}, "gap_eV": {"r²SCAN+rVV10": 3.35, "HSE06-D3(BJ)": 4.39}, "dipole_e_Å": 1.64, "other_bonds_since_the_reactants": "Mg23–O74 and H73–C77 formed"}, {"state": "the path's end", "is": "a minimum", "energy_eV": -0.26, "lengths_Å": {"O80–Mg24": 1.94, "H73–Cl66": 1.35, "H73–O80": 2.55, "Cl66–Mg24": 2.78}, "stiff_vibrations_per_cm": [1542, 2022], "bonded_neighbours_Å": {"Mg24": "O80 1.94, Cl61 2.45, Cl59 2.49, Cl58 2.53, Cl48 2.56, Cl66 2.78", "Cl66": "H73 1.35, Mg24 2.78, Mg23 2.79", "H73": "Cl66 1.35", "O80": "C78 1.26, Mg24 1.94"}, "bader_charges_e": {"Mg24": 1.75, "Cl66": -0.46, "H73": 0.35, "O80": -1.33}, "gap_eV": {"r²SCAN+rVV10": 3.92, "HSE06-D3(BJ)": 4.85}, "dipole_e_Å": 0.61, "other_bonds_since_the_reactants": "Mg23–O74 formed"}, {"state": "the surface after the step", "is": "a minimum", "lengths_Å": {"O80–Mg24": 2.04}, "stiff_vibrations_per_cm": [1374], "bonded_neighbours_Å": {"Mg24": "O80 2.04, Cl61 2.41, Cl48 2.43, Cl58 2.49, Cl59 2.61", "O80": "C78 1.32, Mg24 2.04, Mg23 2.14"}, "bader_charges_e": {"Mg24": 1.75, "O80": -1.39}, "gap_eV": {"r²SCAN+rVV10": 3.85, "HSE06-D3(BJ)": 4.69}, "band_edges_from_the_vacuum_eV": {"r²SCAN+rVV10": {"highest_filled": -6.23, "lowest_empty": -2.39}, "HSE06-D3(BJ)": {"highest_filled": -6.71, "lowest_empty": -2.02}}, "dipole_e_Å": 0.52, "other_bonds_since_the_reactants": "Mg23–O74 and Mg23–O80 formed"}, {"state": "the leaving gas", "is": "a molecule of HCl", "lengths_Å": {"H73–Cl66": 1.28}, "stiff_vibrations_per_cm": [2971], "bonded_neighbours_Å": {"Cl66": "H73 1.28", "H73": "Cl66 1.28"}, "bader_charges_e": {"Cl66": -0.29, "H73": 0.29}, "homo_lumo_gap_eV": {"r²SCAN+rVV10": 7.77, "HSE06-D3(BJ)": 8.29}}]}, "structures": {"about": "Positions in Å of the reacting groups and the atoms that hold them, with the vacuum along +z. The minima and saddles are r²SCAN+rVV10's. The slab is periodic in its plane, so two bonded atoms may be printed a cell apart.", "the path's start": "Mg23 6.87 3.85 14.19; Mg24 9.90 1.83 14.05; Cl48 10.02 1.94 11.54; Cl58 9.46 4.37 13.88; Cl59 12.43 2.27 13.99; Cl61 10.60 -0.43 14.51; Cl66 7.52 1.52 14.17; H73 8.62 2.76 16.12; O74 7.53 3.98 16.17; C75 8.14 4.81 16.90; C76 7.53 6.13 17.19; C77 9.44 4.51 17.40; C78 10.14 3.41 17.01; C79 11.56 3.16 17.34; O80 9.57 2.46 16.26; H81 7.86 6.52 18.15; H82 6.45 6.08 17.13; H83 7.87 6.84 16.42; H84 9.94 5.24 18.03; H85 11.74 2.11 17.53; H86 11.88 3.77 18.18; H87 12.17 3.44 16.47", "the saddle": "Mg23 6.85 4.04 14.22; Mg24 10.11 1.90 14.21; Cl48 10.03 1.97 11.65; Cl58 9.36 4.32 13.98; Cl59 12.55 2.25 14.03; Cl61 10.58 -0.49 14.27; Cl66 7.32 1.27 13.96; H73 7.49 1.41 15.24; O74 7.18 3.57 16.05; C75 7.06 3.10 17.22; C76 5.89 3.59 18.03; C77 7.95 2.17 17.79; C78 9.14 1.71 17.20; C79 10.06 0.83 18.00; O80 9.50 2.00 16.03; H81 5.83 3.14 19.01; H82 4.97 3.40 17.47; H83 5.97 4.68 18.13; H84 7.74 1.85 18.80; H85 10.25 -0.09 17.43; H86 9.67 0.58 18.98; H87 11.02 1.34 18.10", "the path's end": "Mg23 6.87 4.01 14.20; Mg24 10.06 1.90 14.20; Cl48 10.01 1.97 11.64; Cl58 9.37 4.32 13.99; Cl59 12.52 2.24 14.03; Cl61 10.56 -0.49 14.21; Cl66 7.35 1.27 14.01; H73 7.27 1.15 15.36; O74 7.14 3.59 16.08; C75 6.80 2.73 16.93; C76 5.51 2.96 17.68; C77 7.54 1.56 17.22; C78 8.92 1.33 16.93; C79 9.63 0.25 17.68; O80 9.57 1.98 16.08; H81 5.32 2.21 18.44; H82 4.69 2.99 16.95; H83 5.56 3.95 18.14; H84 7.11 0.91 17.97; H85 9.98 -0.49 16.96; H86 9.01 -0.24 18.43; H87 10.52 0.67 18.15"}, "notes_on_the_results": {"doubts": ["By intermediate 1, H73–C77 formed too. The equation doesn't show that, and the energies include it."]}, "run_times": ["search for a molecule's low forms with the learned potential OrbMol-v2, 2 runs (2 to 15 atoms): 9 to 105 s each on 8 vCPUs (AMD EPYC).", "search for the step's paths with the learned potential PET-MAD and D3(BJ) (87 atoms): 3,540 s on 16 vCPUs (AMD EPYC).", "r²SCAN+rVV10 relaxation, with the learned potential PET-MAD choosing the steps, 13 runs (72 to 87 atoms): 43 to 273 s each on 16 vCPUs (AMD EPYC, Intel Xeon, Intel Xeon 6975P-C).", "r²SCAN+rVV10 single point, with a search for lower electronic states, 20 runs (72 to 87 atoms): 41 to 125 s each on 16 vCPUs (AMD EPYC, AMD EPYC 9755, Intel Xeon 6975P-C).", "r²SCAN+rVV10 relaxation of a molecule in the DFT code, with the learned potential PET-MAD choosing the steps, 3 runs (2 to 15 atoms): 15 to 26 s each on 8 vCPUs (AMD EPYC).", "r²SCAN+rVV10 single point of a molecule in the DFT code, with a search for lower electronic states, 5 runs (2 to 15 atoms): 11 to 48 s each on 8 vCPUs (AMD EPYC).", "r²SCAN+rVV10 search for saddles and their ends in the DFT code, with the learned potential PET-MAD choosing the steps (87 atoms): 1,361 s on 16 vCPUs (AMD EPYC).", "rev-vdW-DF2 single point of a molecule in the DFT code, with a search for lower electronic states, 4 runs (2 to 15 atoms): 12 to 30 s each on 8 vCPUs (AMD EPYC).", "RPBE single point of a molecule in the DFT code, with a search for lower electronic states, 4 runs (2 to 15 atoms): 9 to 18 s each on 8 vCPUs (AMD EPYC).", "HSE06-D3(BJ) single point of a molecule in the DFT code, with a search for lower electronic states, 3 runs (2 to 15 atoms): 10 to 35 s each on 8 vCPUs (AMD EPYC).", "ωB97M-V single point of a molecule in the DFT code, with a search for lower electronic states, 3 runs (2 to 15 atoms): 28 to 82 s each on 8 vCPUs (AMD EPYC).", "rev-vdW-DF2 single point, with a search for lower electronic states, 4 runs (72 to 87 atoms): 34 to 84 s each on 16 vCPUs (AMD EPYC, AMD EPYC 9755).", "RPBE single point, with a search for lower electronic states, 4 runs (72 to 87 atoms): 21 to 53 s each on 16 vCPUs (AMD EPYC, AMD EPYC 9755).", "HSE06-D3(BJ) single point, with a search for lower electronic states, 2 runs (72 atoms): 11 to 16 s each on one H200.", "ωB97M-V single point, with a search for lower electronic states, 3 runs (72 to 85 atoms): 27 to 34 s each on one H200.", "rev-vdW-DF2 single points on 4 structures in the DFT code, with a search for lower electronic states, 2 runs (87 atoms): 174 to 238 s each on 16 vCPUs (AMD EPYC, Intel Xeon 6975P-C).", "RPBE single points on 4 structures in the DFT code, with a search for lower electronic states, 2 runs (87 atoms): 147 to 181 s each on 16 vCPUs (AMD EPYC, Intel Xeon 6975P-C).", "HSE06-D3(BJ) single points on 4 structures in the DFT code, with a search for lower electronic states (87 atoms): 52 s on one H200.", "ωB97M-V single points on 4 structures in the DFT code, with a search for lower electronic states (87 atoms): 122 s on one H200.", "r²SCAN+rVV10 force constants by finite differences in the DFT code, 11 runs (72 to 87 atoms): 612 to 1,799 s each on 16 vCPUs (AMD EPYC, AMD EPYC 9755, Intel Xeon, Intel Xeon 6975P-C).", "r²SCAN+rVV10 force constants by finite differences in the DFT code, 2 runs (2 to 15 atoms): 23 to 110 s each on 8 vCPUs (AMD EPYC).", "search for bound states with the learned potential PET-MAD and D3(BJ), 2 runs (87 atoms): 174 to 185 s each on 16 vCPUs (AMD EPYC, Intel Xeon).", "r²SCAN+rVV10 search for a saddle and its ends in the DFT code, with the learned potential PET-MAD choosing the steps, 2 runs (87 atoms): 160 to 959 s each on 16 vCPUs (Intel Xeon, Intel Xeon 6975P-C).", "r²SCAN+rVV10 chain of points between two minima in the DFT code, with the learned potential PET-MAD choosing the steps (87 atoms): 1,286 s on 16 vCPUs (Intel Xeon 6975P-C).", "HSE06-D3(BJ) single points on 4 structures in the DFT code, with a search for lower electronic states (87 atoms): 64 s on one H100.", "ωB97M-V single points on 4 structures in the DFT code, with a search for lower electronic states (87 atoms): 138 s on one H100.", "HSE06-D3(BJ) single point, with a search for lower electronic states, 2 runs (85 to 87 atoms): 16 to 22 s each on one H100.", "ωB97M-V single point, with a search for lower electronic states (87 atoms): 42 s on one H100.", "search for low forms with the learned potential PET-MAD and D3(BJ) (85 atoms): 792 s on 16 vCPUs (AMD EPYC).", "r²SCAN+rVV10 relaxation of a molecule in the DFT code, with the learned potential OrbMol-v2 choosing the steps, 2 runs (2 to 15 atoms): 13 to 28 s each on 16 vCPUs (AMD EPYC).", "HSE06-D3(BJ) single point of a molecule in the DFT code, with a search for lower electronic states (15 atoms): 13 s on one H200.", "ωB97M-V single point of a molecule in the DFT code, with a search for lower electronic states (15 atoms): 21 s on one H200."]}